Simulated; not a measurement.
{"formula": "Y7Zn3", "space_group": "Amm2", "property": "plasma frequency and Fermi velocity", "method": {"name": "r²SCAN", "program": "The DFT code and BoltzTraP2 26.3.1", "known_error": "In our tests on 28 metals, its plasma frequencies missed the measured ones by 13% in the median and were mostly too high, most of all in the magnets Fe and FeSn, at 1.7 and 2.6 times the measured."}, "notes": ["BoltzTraP2 interpolated the bands from 1483 irreducible k-points. The sums over the Fermi surface are at 300 K, without spin–orbit coupling. The plasma frequency is Drude's, unscreened. All electrons are taken to have one mean free path λ, which isn't calculated. Correlations that make electrons heavier are left out.", "These are the figures of the magnetic order that is given, and can change much with that order."], "caution": "The crystal's structure or ground state is in some doubt; see the notes after the results.", "structure": {"cell": {"a": 5.228, "b": 3.652, "c": 27.975}, "sites": [["Y", "2a", 0, 0, 0], ["Y", "2a", 0, 0, 0.1715], ["Y", "2a", 0, 0, 0.3836], ["Y", "2a", 0, 0, 0.785], ["Y", "2b", 0.5, 0, 0.0811], ["Y", "2b", 0.5, 0, 0.2592], ["Y", "2b", 0.5, 0, 0.4615], ["Zn", "2a", 0, 0, 0.5842], ["Zn", "2b", 0.5, 0, 0.6725], ["Zn", "2b", 0.5, 0, 0.8544]], "relaxed_in": "r²SCAN", "starting_structure": "a calculated one from the Alexandria database"}, "values": {"plasma_frequency_eV": 1.94, "rms_fermi_velocity_1e5_m_per_s": 1.91, "resistivity_times_mean_free_path_1e-16_ohm_m2": 29.1, "lowest_plasma_frequency_eV": 1.11, "highest_plasma_frequency_eV": 2.45, "resistivity_times_mean_free_path_along_best_axis_1e-16_ohm_m2": 21.1, "resistivity_times_mean_free_path_along_worst_axis_1e-16_ohm_m2": 66.6}, "ground_state": {"method": "r²SCAN", "program": "dft", "energy_above_hull_meV_per_atom": 117, "magnetic_order": "antiferromagnetic", "kind_of_order_is_decided_in_this_method": false}, "notes_on_the_results": {"notes": ["The plasma frequency is 2.45 eV along b, 2.01 along a and 1.11 along c, with a root mean square of 1.94. On their own k-mesh, these sums have 1.05 states per eV and atom at the Fermi level.", "The resistivity times λ is 21.1 × 10⁻¹⁶ Ω m² along b, 24.5 along a and 66.6 along c, with a harmonic mean of 29.1.", "The remaining notes are on the crystal's structure and ground state.", "The magnetic order is undecided, since the lowest states are too close to rank with confidence. DFT often gives a metal weak moments that the real one lacks, so this one's may not be real."]}, "run_times": {"this_property": ["r²SCAN single point with band energies, 12 runs (20 atoms, 225 k-points, spin-polarised): from 99 s (bands at 38 k-points) to 11 min (bands at 320 k-points) on 16 vCPUs, summing to 54 min.", "BoltzTraP2, band interpolation and Boltzmann transport, 5 runs (20 atoms, 32 bands): from 4 s (93 irreducible k-points) to 19 s (1,483 irreducible k-points) on 4 vCPUs (Intel Xeon), summing to 41 s.", "Together these used 15 vCPU-hours."]}}